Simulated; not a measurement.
{"formula": "La3Ni2Sn2", "space_group": "Immm", "property": "Mössbauer parameters", "of": {"nucleus": "119Sn"}, "method": {"name": "r²SCAN", "program": "dft", "known_error": "In our tests its isomer shifts missed 27 measured ones by 0.12 mm/s on average, and its splittings were typically a quarter off, and too large for tin(II)."}, "notes": ["The parameters are for atoms at rest. Velocities are for the γ ray of 23.87 keV. The splitting has the sign of eQVzz, for the excited level's tabulated quadrupole moment Q of −132 mb (Stone, IAEA, INDC(NDS)-0833, 2021).", "The isomer shift is against CaSnO₃ or SnO₂, from the density at the nucleus by a straight line that is fitted to the measured shifts of 27 sites. How well it ranks similar crystals hasn't been tested.", "Spin–orbit coupling is left out, which can move the gradients at and beside Sn. In our tests it moved some heavy elements' by next to nothing, and Bi's in Bi₂Se₃ by over half."], "structure": {"cell": {"a": 4.517, "b": 4.571, "c": 18.201}, "sites": [["La", "2a", 0, 0, 0], ["La", "4j", 0.5, 0, 0.3284], ["Ni", "4i", 0, 0, 0.4355], ["Sn", "4j", 0.5, 0, 0.138]], "relaxed_in": "r²SCAN", "starting_structure": "a calculated one from the Alexandria database"}, "values": {"sites": {"Sn": {"isomer_shift_mm_per_s": 1.83, "quadrupole_splitting_mm_per_s": 0.66, "Vzz_1e21_V_per_m2": -7.9, "asymmetry": 0.28, "Vzz_axis": "along a"}}}, "ground_state": {"method": "r²SCAN", "program": "dft", "energy_above_hull_meV_per_atom": 91, "magnetic_order": "none"}, "notes_on_the_results": {"notes": ["By Löwdin's projections, Sn's valence shell holds 1.38 s and 3.22 p electrons, of which the p orbital along the axis of Vzz holds 1.11 electrons, and the two across it 1.05 each on average. These counts move charge from anions to cations, so they compare only between sites with like neighbours, and to about 0.03 electron. In our tests an imbalance of under 0.2 electron followed the gradient poorly. In a few test crystals an s electron was worth about +3.6 mm/s of shift, and a p electron −0.4."]}, "run_times": {"this_property": ["r²SCAN single point with electric field gradients, 2 runs (7 atoms): 15 s (1,125 k-points) and 26 s (2,352 k-points) on 16 vCPUs (AMD EPYC).", "r²SCAN single point (7 atoms, 512 k-points): 42 s on 4 vCPUs (AMD EPYC).", "Together these used 14 vCPU-minutes."]}}